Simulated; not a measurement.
{"formula": "AgFeSe2", "space_group": "I-42d", "property": "the band gap in LAK, TASK, mTASK or HLE17, semilocal stand-ins for a hybrid", "method": {"name": "a meta-GGA made for gaps, starting from the crystal as relaxed in r²SCAN", "program": "VASP 6.6.1", "settings": {"functional": "TASK"}, "run_in": "TASK", "in_general": "Each meta-GGA is self-consistent on the ground state's structure and magnetic order, without spin–orbit coupling. Against measured gaps, our mean signed errors for s–p semiconductors and for insulators over 4.5 eV were: TASK +0.1 and −0.5 eV, mTASK +0.4 and +0.5, LAK −0.2 and −2.4, HLE17 −0.3 and −1.7, and r²SCAN −0.6 and −2.5. All were low for oxides with empty d shells, and TASK averaged −0.7 in oxides and fluorides. VASP gives the levels, and our own scripts find the band edges. Any check in GPAW calls Libxc through a wrapper of our own for LAK and HLE17, and makes some of its PAW files afresh."}, "structure": {"cell": {"a": 5.924, "c": 10.952}, "sites": [["Ag", "4a", 0, 0, 0], ["Fe", "4b", 0, 0, 0.5], ["Se", "8d", 0.2891, 0.25, 0.125]], "relaxed_in": "r²SCAN", "starting_structure": "a calculated one from the Alexandria database"}, "values": {"band_gap_in_TASK_in_eV": 1.01, "excess_of_the_least_direct_gap_over_the_band_gap_in_TASK_in_eV": 0.31}, "notes_on_the_results": {"notes": ["Band gap in TASK, by VASP, on the structure and in the magnetic order that r²SCAN gave: 1.01 eV, indirect, from the zone-boundary point k = (0.5, 0.5, 0) to the zone-boundary point k = (0, 0, 1). The least direct gap is 1.33 eV, at a point near k = (0.6, 0, 0). Here k is in the reciprocal axes of the conventional cell.", "Band gap in r²SCAN itself, by our DFT code in the ground state: 0.68 eV, indirect, from the zone-boundary point k = (0.5, 0.5, 0) to the zone-boundary point k = (0, 0, 1).", "Moments within atomic spheres in TASK: Fe 3.68 μB (r²SCAN has 3.45)."]}, "run_times": {"this_calculation": ["VASP, TASK ground state and band-edge search, including its r²SCAN start (8 atoms, 5×5×5 k-mesh, spin-polarised): 11 min on 16 vCPUs (Intel Xeon)."]}}